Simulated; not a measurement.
{"formula": "KPb2MnBr8", "space_group": "P2/m", "property": "electric field gradients and quadrupole couplings", "method": {"name": "r²SCAN+U+rVV10 (U = 1.7 eV on Mn)", "program": "dft", "known_error": "In our tests on 74 crystals, none a known magnet or with a U, 83 quadrupole couplings lay typically 10% from the measured ones, but small ones can be far off, and in four salts with nearly degenerate d orbitals Fe's Mössbauer splittings were mostly 1.6 to 3 times too large."}, "notes": ["The gradients are for atoms at rest. Vzz is the tensor's principal value of largest size. A coupling is the size of eQVzz/h, for the isotope's tabulated quadrupole moment Q (Stone, IAEA, INDC(NDS)-0833, 2021). A site's number counts its element's sites in the structure's order.", "Spin–orbit coupling is left out, which can move the gradients at and beside Pb. In our tests it moved some heavy elements' by next to nothing, and Bi's in Bi₂Se₃ by over half.", "We haven't compared a gradient at Pb with measurement, so the known error doesn't cover it.", "The gradients are those of the magnetic state, whose order, uneven filling of the orbitals or slight distortion can give a site a gradient or an asymmetry that the structure's symmetry forbids. Where it makes a site's atoms differ, the largest is given. An NQR line leaves out the hyperfine field of that order, which would split it.", "The remaining notes are on the crystal's structure and ground state.", "r²SCAN+U+rVV10 can choose the wrong magnetic order, or give one to a crystal that really has none."], "caution": "Some of these results are doubtful; see the notes after them.", "structure": {"cell": {"a": 6.559, "b": 8.894, "c": 6.883, "beta": 92.07}, "sites": [["K", "1a", 0, 0, 0], ["Pb", "2l", 0.5, 0.2603, 0.5], ["Mn", "1b", 0, 0.5, 0], ["Br", "2m", 0.262, 0, 0.6303], ["Br", "2n", 0.2303, 0.5, 0.6741], ["Br", "4o", 0.238, 0.2925, 0.1426]], "relaxed_in": "r²SCAN+U+rVV10 (U = 1.7 eV on Mn)", "starting_structure": "a calculated one from the Alexandria database"}, "values": {"sites": {"K": {"Vzz_1e21_V_per_m2": 1.26, "asymmetry": 0.41, "isotope": "39K", "quadrupole_coupling_size_MHz": 1.84, "highest_NQR_line_MHz": 0.945}, "Pb": {"Vzz_1e21_V_per_m2": 4.89, "asymmetry": 0.93}, "Mn": {"Vzz_1e21_V_per_m2": 1.69, "asymmetry": 0.3, "isotope": "55Mn", "quadrupole_coupling_size_MHz": 13.5, "highest_NQR_line_MHz": 3.98}, "Br1": {"Vzz_1e21_V_per_m2": 19.0, "asymmetry": 0.67, "Vzz_axis": "along b", "isotope": "79Br", "quadrupole_coupling_size_MHz": 142, "highest_NQR_line_MHz": 75.9}, "Br2": {"Vzz_1e21_V_per_m2": -24.8, "asymmetry": 0.7, "Vzz_axis": "at 80° to its shortest bond (to Mn)", "isotope": "79Br", "quadrupole_coupling_size_MHz": 185, "highest_NQR_line_MHz": 99.8}, "Br3": {"Vzz_1e21_V_per_m2": 31.4, "asymmetry": 0.33, "Vzz_axis": "at 19° to its shortest bond (to Mn)", "isotope": "79Br", "quadrupole_coupling_size_MHz": 234, "highest_NQR_line_MHz": 119}}}, "ground_state": {"method": "r²SCAN+U+rVV10", "program": "dft", "energy_above_hull_meV_per_atom": 98, "magnetic_order": "antiferromagnetic", "kind_of_order_is_decided_in_this_method": false}, "notes_on_the_results": {"notes": ["By Löwdin's projections, Br1's p orbital along the axis of Vzz holds 1.69 electrons, and the two across it 1.88 each on average; Br2's p orbital along the axis of Vzz holds 1.95 electrons, and the two across it 1.74 each on average; Br3's p orbital along the axis of Vzz holds 1.65 electrons, and the two across it 1.92 each on average. These counts move charge from anions to cations, so they compare only between sites with like neighbours, and to about 0.03 electron. In our tests such counts followed large changes of a gradient, but not always those of about 10%.", "At K, Pb and Mn, a coarser mesh of k-points may change the gradient by up to a quarter, or by 0.04 × 10²¹ V/m² where it is small.", "Where the asymmetry is near 1, Vzz's sign and axis say little.", "The remaining notes are on the crystal's structure and ground state.", "The magnetic order is undecided, since the lowest states are too close to rank with confidence.", "The electrons with a U may settle in several states, and this is the lowest that a search found in this cell.", "The ground state's Fermi level lies about 0.5 eV below a gap of about 2.9 eV, with 2 holes between them for every 24 atoms.", "The crystal comes out as a metal with its U, which suits insulators: a U favours moments, and an order of charges or orbitals that would open a gap can be missed."]}, "run_times": {"this_property": ["r²SCAN+U+rVV10 single point with electric field gradients, 2 runs (24 atoms, spin-polarised): 75 s (240 k-points) and 1.8 min (112 k-points) on 16 vCPUs.", "r²SCAN+U+rVV10 single point (24 atoms, 112 k-points, spin-polarised): 2.2 min on 16 vCPUs (Intel Xeon).", "Together these used 83 vCPU-minutes."]}}